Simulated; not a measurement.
{"formula": "ZrTi3Cu2", "space_group": "P4mm", "property": "surface energy and work function", "of": {"face": "(1 0 1)", "terminations": ["half a plane of Cu, with Cu at 0.10 Å and ZrTi at 1.00 Å beneath it as cut", "half a plane of Cu, with 2 Ti at 0.97 Å beneath it as cut"]}, "method": {"name": "r²SCAN on a slab", "program": "dft", "known_error": "In our r²SCAN tests, work functions were 0.2 eV too low on average and up to 0.7 (37 faces of 16 crystals), and five elements' mean surface energies within 21% of measurement; compounds' are untested."}, "notes": ["The surface stress is rough: in our test on one face of a metal, it went from 0.8 to 1.9 N/m with the mesh and the thickness.", "The cut leaves half of one plane on each side, and a face that ends in a whole plane can have very different values.", "The cut breaks 17.9 Ti–Cu (2.63 to 2.69 Å), 14.9 Ti–Ti (2.80 to 3.01 Å), 6.0 Cu–Cu (3.01 Å), 6.0 Zr–Cu (2.92 Å), 6.0 Zr–Ti (2.98 Å) and 3.0 Zr–Zr (3.01 Å) bonds per nm², for the two new faces together.", "The slab's two sides differ, so its energy and stress are their means, and any pair of numbers is in the order of the terminations.", "The slab is bare and stoichiometric. A learned potential (PET-OMat) chose its cut and starting positions, from which r²SCAN relaxed it, with its middle held. A reconstruction may have been missed, and no other thickness was tried."], "values": {"mean_surface_energy_J_per_m2": 2.21, "work_function_eV": [3.94, 3.75], "mean_tensile_surface_stress_averaged_over_directions_N_per_m": 2.1, "outer_atoms_move_out_from_slab_middle_A": [{"Cu": -0.14}, {"Cu": -0.14}]}, "structure": {"cell": {"a": 3.01, "c": 10.715}, "sites": [["Zr", "1a", 0, 0, 0], ["Ti", "1a", 0, 0, 0.3302], ["Ti", "1b", 0.5, 0.5, 0.4993], ["Ti", "1b", 0.5, 0.5, 0.805], ["Cu", "1a", 0, 0, 0.6527], ["Cu", "1b", 0.5, 0.5, 0.1859]], "relaxed_in": "r²SCAN", "starting_structure": "a calculated one from the Open Quantum Materials Database", "slab": {"atoms": 60, "thickness_A": 14.5, "surface_cell": {"a": 3.01, "b": 22.26, "gamma": 90.0}}}, "ground_state": {"method": "r²SCAN", "program": "dft", "energy_above_hull_meV_per_atom": 16, "magnetic_order": "none"}, "notes_on_the_results": {"notes": ["Another cut of this face gives 2.21 J/m², as the mean of its two sides."]}, "run_times": {"this_property": ["The learned potential PET-OMat, first guess at the structure, which DFT may not use (6 atoms): 9 s on 4 vCPUs (AMD EPYC).", "The learned potential PET-OMat, screening and relaxations of candidate slabs, 3 runs (at most 112 atoms): from 51 s (1 face) to 3.4 min (14 faces) on 16 vCPUs (AMD EPYC), summing to 5.1 min.", "r²SCAN relaxation in a fixed cell, 2 runs (6 atoms, 144 k-points, cell with vacuum): 25 s (4 steps) and 43 s (5 steps) on 4 vCPUs (Intel Xeon).", "r²SCAN relaxation in a fixed cell, 4 runs (cell with vacuum): from 2.2 min to 7.4 min (both of those: 60 atoms, 24 k-points, 6 steps) on 16 vCPUs, summing to 16 min.", "r²SCAN single point, 5 runs (6 atoms): from 22 s (324 k-points, cell with vacuum) to 2.6 min (2,376 k-points) on 4 vCPUs (Intel Xeon), summing to 6.0 min.", "r²SCAN single point, 6 runs: from 27 s (12 atoms, 1,242 k-points) to 3.6 min (60 atoms, 54 k-points, cell with vacuum) on 16 vCPUs, summing to 8.8 min.", "Together these used 8.5 vCPU-hours.", "These runs were for 6 cuts of its faces together."]}}